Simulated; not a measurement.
{"formula": "Sr5V3O12(O2)", "space_group": "P6_3/m", "property": "lattice thermal conductivity", "of": {"temperature_K": 600}, "method": {"name": "the phonons' Boltzmann equation with three-phonon, four-phonon and isotope scattering but none by electrons or spins, and wave-like tunnelling between branches, on forces from r²SCAN", "program": "The DFT code, phono3py 4.13 and FourPhonon 1.3, with our own scripts for the force constants", "known_error": "In our tests near 300 K, some in PBEsol, crystals that were too anharmonic for this method or had imaginary modes came out at 0.3 to 4 times the measured value."}, "notes": ["The crystal is taken as perfectly ordered, and any mixing of its elements on one kind of site, as in a solid solution, would usually lower the conductivity, and greatly if their masses differ widely.", "An element's sites are numbered in the order in which the structure lists them.", "The supercells' electrons are smeared by 0.2 eV, which weakens any anomaly that comes from the Fermi surface.", "Wavevectors q are in the reciprocal axes of the conventional cell.", "The remaining notes are on the crystal's structure and ground state.", "r²SCAN can give a metal moments that are too large, or that the real one lacks, and can choose the wrong order."], "caution": "Some of these results are doubtful; see the notes after them.", "structure": {"cell": {"a": 10.075, "c": 7.379}, "sites": [["Sr", "4f", "1/3", "2/3", 0.0013], ["Sr", "6h", 0.0067, 0.2504, 0.25], ["V", "6h", 0.4015, 0.3695, 0.25], ["O", "4e", 0, 0, 0.0897], ["O", "6h", 0.1637, 0.68, 0.25], ["O", "6h", 0.5286, 0.127, 0.25], ["O", "12i", 0.0937, 0.3457, 0.5663]], "relaxed_in": "r²SCAN", "starting_structure": "a guess, made by putting other elements into another crystal's structure, and relaxing or resizing it with learned potentials"}, "values": {"conductivity_W_per_m_K": null}, "ground_state": {"method": "r²SCAN", "program": "dft", "energy_above_hull_meV_per_atom": 0, "magnetic_order": "ferromagnetic", "kind_of_order_is_decided_in_this_method": false}, "notes_on_the_results": {"notes": ["The conductivity isn't settled, since at 600 K the calculated widths of its phonons are on average 17.3% of their frequencies, counting none as over 100%, and we trust this perturbation theory only up to 8%. Without four-phonon scattering, whose calculated rates are unsure once they are so high, the mean width would be 8.7%. The fitted force constants give no imaginary phonon.", "The solution itself came to 0.85 W/(m K), as a mean over directions. That and the figures below may be far off, and count as no values. In our tests, crystals that were too anharmonic mostly came out at 0.4 to 0.9 times their measured conductivities, but CuI at 4 times. The force constants were fitted to the forces in 32 randomly displaced supercells, without the long-range forces of Born charges, which need a gap.", "By direction, the solution came to 0.73 W/(m K) in the plane of a and b, and 1.08 along c.", "The forces are those of the ferromagnetic state that was calculated, at 0 K. Heat that the spins carry is left out, and so is their scattering of phonons. That scattering would lower the lattice's part, above all where the spins are disordered. In r²SCAN the crystal has no gap, or one of under 0.1 eV. Heat that electrons carry, which is most of a good metal's, is left out, and so is their scattering of phonons. In our test, InAs, InSb and black phosphorus, whose calculated gaps are under 0.1 eV, came within 13% of their measured conductivities. Cu, TiC and θ-TaN came within 15% of the lattice's part in published calculations that have that scattering, but W was 4 times as high. Al was about 2 to 3.5 times as high as published even without it. TiN, HfN, TaC and NbC, which were checked for their high values, were 4 to 9 times as high as published lattice parts.", "The heat capacity is 2.58 MJ/(m³ K). In displacements as large as classical thermal motion's, the cubic forces are 22% of the harmonic ones. The strongest bonds set that figure, which says little of a loosely held atom. Over all the modes, most of which carry little heat, the phonons' widths are on average 17.3% of their frequencies, and would be 8.7% without four-phonon scattering. Four-phonon collisions make 28% of the scattering of those that carry the heat.", "Half of the heat is carried by phonons below 56 cm⁻¹, and nine tenths below 418, in a spectrum that reaches 1205 and whose widest gap runs from 435 to 808. Half is carried by free paths of over 2.8 nm, in modes that hold 0.63% of the heat capacity. Half is carried by phonons that are faster than 2.7 km/s, and half by those that live longer than 0.98 ps. These medians follow whichever modes still carry the heat, so more scattering can raise them.", "By frequency, in steps of 200 cm⁻¹ from zero, the shares of the heat are 78, 11, 1, 0, 4 and 6%. By branch, counted from the lowest at each wavevector, the first 6 carry 19, 12, 1, 1, 27 and 0%, and the other 126 together 40%.", "These are the 8 modes with the largest shares of the heat on this mesh of 125 wavevectors, each with its number of equivalent wavevectors, its frequency, speed and lifetime, and their joint share: branch 5 at q = (1/5, 0, 0), ×6, 39 cm⁻¹, 4.9 km/s, 3.7 ps, 14.0%; branch 5 at q = (0, 0, 1/5), ×2, 56 cm⁻¹, 5.8 km/s, 3.3 ps, 8.0%; branch 1 at q = (1/5, 0, 0), ×6, 21 cm⁻¹, 2.7 km/s, 6.9 ps, 7.9%; branch 5 at q = (1/5, 0, 1/5), ×12, 64 cm⁻¹, 3.8 km/s, 0.93 ps, 4.5%; branch 1 at q = (1/5, 0, 1/5), ×12, 32 cm⁻¹, 2.7 km/s, 1.7 ps, 4.2%; branch 2 at q = (1/5, 0, 1/5), ×12, 35 cm⁻¹, 2.8 km/s, 1.6 ps, 4.2%; branch 2 at q = (1/5, 1/5, 1/5), ×12, 47 cm⁻¹, 2.5 km/s, 1.5 ps, 2.2%; branch 1 at q = (1/5, 1/5, 1/5), ×12, 43 cm⁻¹, 2.4 km/s, 1.2 ps, 1.8%. The modes nearest Γ also stand for the longer waves that the mesh misses, so their shares, and those of the lowest frequencies, depend on the mesh. The four-phonon rates are sampled at random, so the lifetime and share of a mode that is scattered mostly that way can be far off.", "It would be 26% higher without four-phonon scattering, 1% higher with one isotope of each element, and the same by relaxation times. Tunnelling between modes gives 63% of it, or 0.54 W/(m K), which is left out of the shares of the heat above. Our own correction for the longest sound waves, which phono3py's mesh samples poorly, gives 6% of the conductivity. In grains of 100 nm, whose walls scatter every phonon, it is 0.83 W/(m K), or 98% as much. That includes 0.54 W/(m K) of tunnelling, which was calculated again with the walls' scattering added to the modes' widths. Of the heat in those grains, tunnelling aside, half is carried below 56 cm⁻¹ and nine tenths below 814, and the lowest three branches carry 31%. With tunnelling, the conductivity within such a grain is 0.71 W/(m K) along a, 0.71 along b and 1.06 along c. Tunnelling isn't calculated again for the mean values without four-phonon scattering and with one isotope of each element, but is held at 0.54 W/(m K).", "By the fitted force constants, the lowest optical mode at Γ is 22 cm⁻¹, with 48% of its kinetic energy on O (33% on O4) and 45% on Sr (35% on Sr1); and the lowest mode of the waves that double the cell, at M, is 47 cm⁻¹, with 49% of its kinetic energy on Sr (37% on Sr1 and 12% on Sr2), 41% on O (25% on O4) and 10% on V. Under 40 cm⁻¹ the fit can be off by tens of cm⁻¹, and can hide a weak instability. A mode can be low because its atoms are heavy, so these shares needn't show which atom is held most loosely.", "At 600 K its phonons are strongly damped. Heat then also shifts their frequencies, which is left out, and can change the value by a third or more.", "Its harmonic spectrum, by frozen waves, isn't settled, since shifts of the atoms by about 0.003 Å changed the energy or the moments by more than harmonic forces allow. So its stability isn't known, and the same may have spoilt the numbers here.", "The remaining notes are on the crystal's structure and ground state.", "The magnetic order is undecided, since the runs disagree on how the lowest states rank.", "The crystal's O₂ or O₃ groups have unpaired electrons, which r²SCAN spreads into a band. The superoxides of K, Rb and Cs are really insulators (Kováčik et al., 2012, arXiv:1206.1423), and this crystal may well be one too."]}, "run_times": {"this_property": ["Drawing of randomly displaced supercells: 3 s on 4 vCPUs (AMD EPYC).", "r²SCAN single point, 12 runs (spin-polarised): from 10 min (176 atoms, 16 k-points) to 26 min (220 atoms, 12 k-points) on 32 vCPUs (AMD EPYC), summing to 3.2 h.", "r²SCAN single point, 24 runs (spin-polarised): from 4.4 min (132 atoms, 12 k-points) to 22 min (220 atoms, 2×2×2 k-mesh) on 16 vCPUs (AMD EPYC), summing to 5.0 h.", "phono3py and FourPhonon, phonon Boltzmann transport with three-phonon scattering and randomly sampled four-phonon processes, after a fit of force constants to given forces (44 atoms, 125 three-phonon q-points): 5.9 min on 16 vCPUs (Intel Xeon).", "Together these used 184 vCPU-hours."]}}